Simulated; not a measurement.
{"formula": "HfRh2Pt", "space_group": "P4/mmm", "property": "relaxed structure and formation energy", "method": {"name": "r²SCAN", "program": "dft", "known_error": "On alloys and other crystals with few anions or none in our tests, it missed measured formation enthalpies by 0.05 eV per atom and volumes by 1.5% on average. Its competing phases and elements may have used any of our builds. Put on one zero, their energies agreed within 0.13 meV per atom in nine of ten, but about one magnetic run in fifty ended in another state."}, "notes": ["A learned potential took the relaxation's first steps, and DFT finished it. No distortion of lower symmetry was looked for, except any that an order of spins or orbitals brings, so the crystal may be unstable against one.", "The values with spin–orbit coupling rest on a further run, with no atom moved. All the others leave it out.", "The hull is built from a list of measured and predicted phases of these elements, in the same method. Most of those were relaxed by a learned potential and then loosely by DFT, which in a few left the potential's cell as it was.", "In our tests the cohesive energies of 22 transition metals missed by 0.4 eV per atom on average, and a compound carries its elements' errors in proportion.", "The states at the Fermi level are averaged over about 0.1 eV.", "The formation energy is relative to hcp Hf, fcc Rh and fcc Pt.", "Our list of phases has no other structure of this formula, so none was compared."], "values": {"formation_energy_eV_per_atom": -0.955, "energy_above_hull_meV_per_atom": 0, "cohesive_energy_eV_per_atom": 6.69, "band_gap_eV": 0.0, "states_at_fermi_level_per_eV_per_atom": 0.57, "unenhanced_sommerfeld_coefficient_mJ_per_K2_per_mol_of_atoms": 1.34, "density_g_per_cm3": 15.72, "volume_Å3_per_atom": 15.3, "magnetic_order": "none", "formation_energy_with_spin_orbit_eV_per_atom": -0.952, "band_gap_with_spin_orbit_eV": 0.0, "states_at_fermi_level_with_spin_orbit_per_eV_per_atom": 0.55, "dimensions_of_bonding": 3, "is_polar": false, "nearest_neighbours_Å": {"Hf–Rh": 2.78, "Rh–Pt": 2.78}, "neighbours": {"Hf": "8 Rh at 2.78 Å and 4 Pt at 2.81 Å [cuboctahedron]", "Rh": "4 Hf at 2.78 Å, 4 Pt at 2.78 Å and 4 Rh at 2.81 Å [cuboctahedron]", "Pt": "8 Rh at 2.78 Å and 4 Hf at 2.81 Å [cuboctahedron]"}, "shortest_distances_of_other_pairs_Å": {"Hf–Hf": 3.88, "Pt–Pt": 3.88}, "lowest_mixture_of_other_formulas": [{"formula": "Hf2Rh3Pt3", "space_group": "Pmmm", "share_of_atoms": 0.5, "formation_energy_eV_per_atom": -1.017, "structure_is_from": "Alexandria"}, {"formula": "Hf2Rh5Pt", "space_group": "Pbam", "share_of_atoms": 0.5, "formation_energy_eV_per_atom": -0.87, "structure_is_by_analogy": true}], "energy_above_that_mixture_meV_per_atom": -11}, "structure": {"cell": {"a": 3.971, "c": 3.881}, "sites": [["Hf", "1a", 0, 0, 0], ["Rh", "2e", 0, 0.5, 0.5], ["Pt", "1c", 0.5, 0.5, 0]], "relaxed_in": "r²SCAN", "before_relaxation": {"source": "a calculated one from the Alexandria database", "space_group": "P4/mmm", "cell": {"a": 3.992, "c": 3.921}, "sites": [["Hf", "1a", 0, 0, 0], ["Rh", "2e", 0, 0.5, 0.5], ["Pt", "1c", 0.5, 0.5, 0]]}}, "notes_on_the_results": {"notes": ["The relaxed crystal is itself among the listed phases, one from Alexandria.", "No lower state came from starting with parallel or opposed spins."]}, "run_times": {"relaxation_and_ground_state": ["The learned potential PET-MAD, first guess at the structure, which DFT may not use (4 atoms): 15 s on 4 vCPUs (AMD EPYC).", "r²SCAN single point, 12 runs: from 7 s (4 atoms, 128 k-points, spin-polarised) to 20 s (8 atoms, 300 k-points, spin-polarised, light settings) on 4 vCPUs (AMD EPYC), summing to 2.4 min.", "r²SCAN relaxation (4 atoms, 588 k-points, 4 steps): 12 s on 4 vCPUs (AMD EPYC).", "r²SCAN relaxation (4 atoms, 3,528 k-points, 4 steps): 12 s on 16 vCPUs (AMD EPYC).", "r²SCAN single point with band energies (4 atoms, 686 k-points, bands at 326 k-points): 12 s on 4 vCPUs (AMD EPYC).", "r²SCAN single point with density of states (4 atoms, 2,304 k-points): 17 s on 4 vCPUs (AMD EPYC).", "r²SCAN+SOC single point with density of states (4 atoms, 2,304 k-points): 17 s on 16 vCPUs (AMD EPYC).", "Together these used 21 vCPU-minutes."]}}